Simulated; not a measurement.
{"formula": "Mo2O4(P2O7)", "space_group": "Pnma", "property": "band gap under pressure", "method": {"name": "r²SCAN, from cells of slightly less and more volume with the shape and atoms relaxed, at 0 K", "program": "dft", "known_error": "In our tests of r²SCAN on nine mostly stiff crystals without moments, the gap's dE/d ln V was on average 1.0 eV from the measured one and its dE/dP 7 meV per GPa, though a soft crystal's error per GPa can be many times that."}, "notes": ["The remaining notes are on the crystal's structure and ground state.", "A real form can lie above another if it is made at high pressure or temperature. DFT can also misrank two forms, as r²SCAN puts rutile above anatase, and hcp Co above bcc.", "In a wide-gap oxide of Ti, V, Nb, Ta, Mo or W, the gap in r²SCAN is typically 0 to 15% below the measured edge of absorption, by our tests."], "caution": "Some of these results are doubtful; see the notes after them.", "structure": {"cell": {"a": 12.681, "b": 6.315, "c": 10.621}, "sites": [["Mo", "4c", -0.0005, 0.25, 0.2231], ["Mo", "4c", 0.2498, 0.25, 0.4778], ["P", "4c", 0.0306, 0.25, 0.6883], ["P", "4c", 0.3436, 0.25, 0.9861], ["O", "4c", 0.046, 0.25, 0.0758], ["O", "4c", 0.107, 0.25, 0.5806], ["O", "4c", 0.112, 0.25, 0.3145], ["O", "4c", 0.3299, 0.25, 0.6019], ["O", "4c", 0.3363, 0.25, 0.3516], ["O", "4c", 0.4101, 0.25, 0.1006], ["O", "4c", 0.414, 0.25, 0.8633], ["O", "8d", 0.037, 0.0547, 0.7719], ["O", "8d", 0.2265, 0.5558, 0.4703]], "relaxed_in": "r²SCAN", "starting_structure": "a measured one from the Crystallography Open Database"}, "values": {"gap_slope_with_pressure_meV_per_GPa": -4.6, "gap_slope_with_log_volume_eV": 0.11, "least_direct_gap_slope_with_log_volume_eV": 0.31, "hydrostatic_bulk_modulus_GPa": 24.6}, "ground_state": {"method": "r²SCAN", "program": "dft", "energy_above_hull_meV_per_atom": 17, "band_gap_eV": 3.1, "magnetic_order": "none"}, "notes_on_the_results": {"notes": ["With 2% less and more volume (steps of 0.02 in ln V), and the shape and atoms relaxed, the pressure changes by +0.58 and −0.40 GPa, which is a bulk modulus of 24.6 GPa. Each 1% of volume changes a by 0.29%, b by 0.04% and c by 0.67%.", "The r²SCAN gap changes by −3 meV when squeezed and by +2 meV when stretched, so dE/d ln V is 0.11 eV and dE/dP is −4.6 meV per GPa.", "The least direct gap changes by −7 meV when squeezed and by +5 meV when stretched, so its dE/d ln V is 0.31 eV and its dE/dP is −12.5 meV per GPa.", "Its elastic constants didn't settle whether the structure is mechanically stable, and these results are for it with its symmetry kept.", "A slope of under 1 eV in the volume is within the method's error, so even its sign is unsure.", "The remaining notes are on the crystal's structure and ground state.", "The crystal lies 17 meV per atom above another structure of this formula, one built by analogy with a form of W₂P₂O₁₁, in space group Pnma too but with its atoms arranged differently."]}, "run_times": {"this_property": ["r²SCAN relaxation in a fixed cell, 6 runs (60 atoms, 54 k-points): from 35 s (2 steps) to 1.7 min (7 steps) on 16 vCPUs, summing to 6.5 min.", "r²SCAN single point with band energies, 3 runs (60 atoms, 12 k-points, bands at 20 k-points): 16 to 19 s each on 16 vCPUs (AMD EPYC), summing to 51 s.", "Together these used 1.9 vCPU-hours."]}}